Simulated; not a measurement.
{"formula": "Dy2OS2", "space_group": "P2_1/c", "property": "point defect", "of": {"defect": "Tm on Dy's site", "site": ["Dy", "4e", 0.0763, 0.1434, 0.3218]}, "method": {"name": "r²SCAN supercell at one k-point, searched from several starting structures in PBEsol, corrected for its size, and set against HSE06's band edges, with the 4f electrons of Tm held in the core, as many as Tm³⁺ has", "program": "VASP 6.6.1, with our DFT code for the band edges and the permittivity, and pydefect 0.10.1 for the correction", "known_error": "This sort of defect wasn't checked systematically, but donors' levels deeper than 0.1 eV were 0.4 eV from measured ones on average, and anion vacancies' 0.6 eV; any level at which the 4f shell of Tm gains or loses an electron is missing, and so is any charge that needs one, and localised holes were up to 0.8 eV too deep; formation energies were 0.5 eV off for Schottky and Frenkel pairs, nearly all in halides, and a like calculation of neutral oxygen vacancies was 0.8 eV off."}, "notes": ["Aligned by the mean electrostatic potential, HSE06's valence-band top lies 0.41 eV below r²SCAN's, and its conduction-band bottom 0.18 eV above r²SCAN's, whose gap is 2.96 eV with the supercell's settings. The 4f electrons of Dy are held in the core, so any band edge, level or trapping that they would bring is left out. Unless it is said below, a deep level stays put while those edges move, so its depth changes by that edge's shift.", "The 4f electrons of Tm are held in the core, so any band edge, level or trapping that they would bring is left out.", "O₂ is taken as no richer than at 1000 K and 1 bar, and all else is at 0 K.", "The remaining notes are on the crystal's structure and ground state.", "Dy is calculated as trivalent, with its 4f electrons held in the core, so their moment and levels are left out. Its PAW file is pslibrary's, regenerated with an added f projector that was set by agreement with VASP.", "The gap in r²SCAN is usually too narrow, but the 4f levels that are left out, above all Pr's and Tb's, can really lie inside a wide gap, and make the real one narrower still."], "caution": "Some of these results are doubtful; see the notes after them.", "structure": {"cell": {"a": 8.256, "b": 6.879, "c": 6.849, "beta": 99.44}, "sites": [["Dy", "4e", 0.0763, 0.1434, 0.3218], ["Dy", "4e", 0.3613, 0.5539, 0.2497], ["O", "4e", 0.1166, 0.0871, 0.6498], ["S", "4e", 0.1801, 0.6344, 0.5754], ["S", "4e", 0.4236, 0.2229, 0.4697]], "relaxed_in": "r²SCAN", "starting_structure": "a measured one from the Crystallography Open Database"}, "values": {"host_band_gap_eV": 3.54, "stable_charges": [1, 0], "transition_levels": [{"charges": "+1/0", "above_valence_band_eV": 0.09, "below_conduction_band_eV": 3.46, "kind": "hole localised at the defect"}], "formation_energy_with_fermi_level_at_valence_band_top_eV": {"+1": 0.0, "0": 0.09}, "formation_energy_with_fermi_level_in_mid_gap_eV": 0.09, "growth_for_these_energies": {"favours_the_defect": "most", "chemical_potentials_from_elements_at_0_K_eV": {"Tm": -2.21, "Dy": -2.09}, "in_equilibrium_with": ["the phases into which the crystal would decompose, in its place", "solid Dy₂O₂S from the Materials Project", "solid Tm₂O₂S from the Materials Project"]}, "unpaired_electrons_outside_4f_shells": {"+1": 1, "0": 0}}, "ground_state": {"method": "r²SCAN", "program": "our DFT code", "energy_above_hull_meV_per_atom": 9, "magnetic_order_without_4f_moments": "none"}, "notes_on_the_results": {"notes": ["Charges from +2 to −2 were calculated, in a supercell of 60 atoms whose images lie 9.7 Å apart. There, at one mean-value k-point, away from Γ, VASP relaxed 17 defect structures with PBEsol, and then, with r²SCAN, the best at each charge that the defect held. A relaxation stops, often at its first step in the second functional, once it is predicted to gain under 4 meV more in the first or 8 meV in the second, and that gain is counted. One that runs out of steps may have up to 50 meV left. The size correction (after Kumagai and Oba) uses a static permittivity of 15.8 to 16.8 by axis. Of two sites it is on the one that is lowest at a charge of 0, by 0.06 eV in PBEsol. Its other charges were started only there, and on another site its levels may differ.", "At the level (+1/0) the hole is localised on a pair of S that were 3.51 Å apart. Its energy is taken from the orbital that it empties, in the distorted cell with that orbital filled, since r²SCAN would spread it out, and moves with the valence-band top from r²SCAN to HSE06.", "At a charge of 0, it has 3 O at 2.21 to 2.24 Å and 3 S at 2.75 to 2.94 Å, where Dy had 3 O at 2.25 to 2.28 Å and 3 S at 2.78 to 2.93 Å. At a charge of +1 the defect has the localised hole. It is shared by two S, which close from 3.51 to 3.10 Å and hold 31% of its orbital each.", "These energies put the crystal 9 meV per atom above its competing phases of other formulas, which is within the functional's error, so it is taken as level with them, which narrows the chemical potentials' range or fixes them.", "These further numbers aren't settled. The distortion that traps the hole costs 0.74 eV, so that its light would peak at 2.72 eV.", "With the Fermi level at the valence-band top, the formation energy is 3.10 eV at a charge of +2. By these runs that charge is never stable, and in a larger cell the defect may not keep it.", "The level (+1/0) lies so near the valence-band top that the charge +1 may not be stable. An electron that might trap itself beside it wasn't sought. Only the nearest neighbours are listed, so longer bonds may be left out. HSE06 often makes so wide a gap too narrow, by a few tenths of an eV or, in the widest, by over 2 eV, so levels may lie further from one edge or both than is given, and one just inside the true gap may be missed. The edges' error also passes into the formation energies of charged states, and of those with a shallow or localised carrier."]}, "run_times": {"this_property": ["Our DFT code, r²SCAN single point (20 atoms, 30 k-points): 12 s on 4 vCPUs (AMD EPYC).", "Our DFT code, HSE06 single point with band energies (20 atoms, 30 k-points, bands at 1 k-point): 2.5 min on 16 vCPUs (AMD EPYC).", "Our DFT code, r²SCAN single point with band energies (20 atoms, 54 k-points, bands at 4 k-points): 19 s on 4 vCPUs (AMD EPYC).", "Our DFT code, r²SCAN DFPT Γ-point phonons, permittivity and Born charges with their ground state (20 atoms, 30 k-points, 288-point k-mesh for the field's response in a reduced basis): 11 min on 16 vCPUs (AMD EPYC).", "pydefect, finite-size charge corrections, 21 runs: 2 to 6 s each on 4 vCPUs, summing to 69 s.", "Its runs, timed or not, include those on the perfect crystal, and any on an element, but not those behind its hull of competing phases."]}}